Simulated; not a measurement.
{"formula": "Eu3O(OH)4", "space_group": "P-3m1", "property": "Mössbauer parameters", "of": {"nucleus": "151Eu"}, "method": {"name": "r²SCAN+rVV10", "program": "dft", "known_error": "In our tests its isomer shifts missed 26 measured ones by 1.3 mm/s on average, of a range of 14."}, "notes": ["The parameters are for atoms at rest. Velocities are for the γ ray of 21.54 keV. The coupling is eQVzz, for the ground level's tabulated quadrupole moment Q of +903 mb (Stone, IAEA, INDC(NDS)-0833, 2021). A site's number counts its element's sites in the structure's order.", "The isomer shift is against EuF₃, from the density at the nucleus by a straight line that is fitted to the measured shifts of 26 sites. It spreads the shifts of Eu(II) about half as widely again as they are measured. For Eu(III) it has held only in oxides and a fluoride. Beside Cl and Br, r²SCAN left that ion partly divalent, and its shift 4 mm/s too low. We haven't compared this nucleus's calculated couplings with measured ones.", "Spin–orbit coupling is left out, which can move the gradients at and beside Eu. In our tests it moved some heavy elements' by next to nothing, and Bi's in Bi₂Se₃ by over half.", "The gradients are those of the magnetic state, whose order, uneven filling of the orbitals or slight distortion can give a site a gradient or an asymmetry that the structure's symmetry forbids.", "In a metal, Eu that is really trivalent or of intermediate valence can come out too nearly divalent, with a shift that is several mm/s too low.", "The remaining notes are on the crystal's structure and ground state.", "r²SCAN can make the volume of a compound of divalent Eu 5% too small.", "Going by its formulas, the lowest mixture of competing phases holds more trivalent Eu than the crystal does. r²SCAN binds that ion too weakly, and so puts the crystal too low against that mixture, by up to about 130 meV per atom."], "caution": "The crystal's structure or ground state is in some doubt; see the notes after the results.", "structure": {"cell": {"a": 3.706, "c": 13.046}, "sites": [["Eu", "1a", 0, 0, 0], ["Eu", "2d", "1/3", "2/3", 0.3923], ["O", "1b", 0, 0, 0.5], ["O", "2d", "1/3", "2/3", 0.0945], ["O", "2d", "1/3", "2/3", 0.7054], ["H", "2d", "1/3", "2/3", 0.1684], ["H", "2d", "1/3", "2/3", 0.7794]], "relaxed_in": "r²SCAN+rVV10", "starting_structure": "a calculated one, made by putting other elements into a structure from the Materials Project or the Crystallography Open Database and relaxing it with the learned potential PET-OMat"}, "values": {"sites": {"Eu1": {"isomer_shift_mm_per_s": -11.4, "quadrupole_coupling_mm_per_s": 9.85, "Vzz_1e21_V_per_m2": 7.84, "asymmetry": 0, "Vzz_axis": "along c"}, "Eu2": {"isomer_shift_mm_per_s": -10.7, "quadrupole_coupling_mm_per_s": 8.01, "Vzz_1e21_V_per_m2": 6.37, "asymmetry": 0, "Vzz_axis": "along c"}}, "mean_isomer_shift_mm_per_s": -11.0}, "ground_state": {"method": "r²SCAN+rVV10", "program": "dft", "energy_above_hull_meV_per_atom": 78, "magnetic_order": "ferromagnetic", "kind_of_order_is_decided_in_this_method": false}, "notes_on_the_results": {"notes": ["No hyperfine field is given, since in our tests at Eu and Gd its contact part was 3 to 8 times the whole measured field.", "The remaining notes are on the crystal's structure and ground state.", "The crystal's relaxation moved far from the starting structure.", "The magnetic order is undecided, since the lowest states are too close to rank with confidence.", "r²SCAN puts europium's filled 4f states too high, which often closes a gap, and then makes its magnetic order unreliable. In that functional the crystal's electrons nearly fill whole bands, so the real one may well be a semiconductor.", "r²SCAN+rVV10 can choose the wrong magnetic order in a metal."]}, "run_times": {"this_property": ["r²SCAN+rVV10 single point with electric field gradients, 2 runs (12 atoms, spin-polarised): 35 s (676 k-points) and 44 s (1,445 k-points) on 16 vCPUs (Intel Xeon)."]}}